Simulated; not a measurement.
{"step": "Hf(cyclo[CCHCHCHCH])(CH3)2(Cp)* → Hf(CH3)2(Cp)* + cyclo[CCHCHCHCH]*", "abbreviations": {"Cp": "cyclopentadienyl, C5H5"}, "face": "HfSi(210)", "about": "Part of a network of reactions for the thermal atomic layer deposition of HfSi on itself. The slab was cut from the crystal at rev-vdW-DF2's lattice (a = 6.878, b = 3.778, c = 5.234 Å), and is 6.0 Å thick, with its lowest 42% of atoms held and Si outermost. In rev-vdW-DF2 it had the lowest surface energy of 39 endings of 9 low-index faces that aren't polar, each in its smallest cell, at chemical potentials midway between those of the film's equilibria with its two neighbouring solids. In rev-vdW-DF2's tests of this slab with Cl, CO and an adatom, a finer k-mesh than the energies' moved an energy of adsorption by up to 0.004 eV (0.2%), a wider cell (where the site was the same) by 0.009 eV (0.5%), and more held layers by 0.07 eV (4.1%), where the percentages are of those energies' mean size.", "method": "Plane-wave PAW DFT in our DFT code. rev-vdW-DF2 made the structures and vibrations, from starts that learned potentials proposed, and r²SCAN+rVV10, optB88-vdW and RPBE are single points on those structures. optB88-vdW is close kin to rev-vdW-DF2, so their agreement shows little, and RPBE has no dispersion, so it binds large fragments too weakly. A star marks what is adsorbed. Each fragment is alone in its cell on a clean face, where a film that grows is crowded and rough. Energies are electronic, with no zero-point energy unless they say so. The slab is Hf48Si48, with its lowest 40 atoms held, in a cell of 2.14 nm² by 25 Å, with a dipole correction. Its k-mesh is 2×2 shifted for structures and 2×2 shifted for energies, which are extrapolated from a Gaussian smearing of 0.2 eV. Each energy had a search for lower electronic states. rev-vdW-DF2's also tested for a magnet, and the other methods have spin only where it found one. Wavenumbers are with the slab held still, so by the reduced mass the stretch of a bond to one of its atoms is too low, by up to about half where that atom is much the lighter. Reactants and products are each at their lowest found, and apart, from runs that aren't among those timed here. Atoms count as bonded within 1.22 times the sum of their covalent radii plus 0.1 Å, and hollows of different stacking aren't told apart.", "search": "The learned potential PET-MAD began 32 scans, and refined the lowest, which it also tried at 24 other places. Another learned potential climbed from 32 copies of the lowest tops. DFT tried 1 of the lowest paths, and a lower one may exist. Moves between sites and conformers are taken to be faster than the step. One calculator jumped between all these structures, which is the likely cause of any warning on its trajectory's energy.", "known_errors": ["Against 15 barriers of small molecules on Ru, Rh, Ir and NiAl, derived from measurements (three are those of functionals that match molecular beams, one of them RPBE), the mean absolute error was 0.41 eV (46% of the mean size) in rev-vdW-DF2, 0.50 (55%) in r²SCAN+rVV10, 0.35 (39%) in optB88-vdW and 0.16 (18%) in RPBE. On average rev-vdW-DF2 put the 7 from the gas 0.56 eV (77%) too low, the 5 splittings on the surface 0.29 eV (31%) too low and the 3 recombinations 0.28 eV (22%) too high. In rev-vdW-DF2, 29 differences between them of over 0.2 eV (0.87 on average) were 58% off, and 86% had the right sign. So rev-vdW-DF2 missed our pass mark (0.2 eV and 25%, with differences under 50% off and 85% right in sign). RPBE met it. Trends between faces are barely tested. No measured case had a halogen, a precursor or a large ligand, or was on Mo or a silicide.", "In all 26 whole reactions that were checked against tabulated enthalpies (of metal halides, carbonyls and RuO₄), all four methods put the way from the gaseous precursor to the film too far uphill, by a mean 1.6 to 1.9 eV a molecule (47% to 57% of the mean size). Their spread doesn't show this error, and how it's shared among the steps is unknown.", "A random 162 steps were searched again on PET-MAD alone, about three times as hard and from another seed. In rev-vdW-DF2 its top was over 0.1 eV lower (about 14% of a typical barrier) in 24, and that much higher in 11. Only 10 of the lower ones were converged saddles that lead to the products, and those were at most 0.5 eV lower.", "As a test of the program alone, VASP made r²SCAN+rVV10 single points on the same structures for 1099 steps of smaller fragments without spin. Its barriers differed from our DFT code's by a mean 0.004 eV (0.6% of their mean size), and by at most 0.03."], "outcome": "The top is a saddle that was converged on DFT's forces, with a negative curvature along its mode. DFT relaxations from its two sides gave the structures before and after it. Those could stop at 0.05 eV/Å, so either may be a shelf and no true minimum.", "top_above_the_reactants_eV": {"rev-vdW-DF2": 0.97, "r²SCAN+rVV10": 1.01, "optB88-vdW": 0.91, "RPBE": 0.6, "range": "0.41 eV, 47% of their mean size (0.10 eV without RPBE)"}, "reaction_energy_eV": {"rev-vdW-DF2": -0.68, "r²SCAN+rVV10": -0.71, "optB88-vdW": -0.67, "RPBE": -0.85, "range": "0.18 eV, 25% of their mean size (0.04 eV without RPBE)", "signs": "agree"}, "rates": {"about": "By transition-state theory, at kT/h over the highest in free energy of the top and the two sides, with no tunnelling, diffusion or count of equivalent paths. Where two fragments meet, a constant is per site, and is to be multiplied by both coverages. The adsorbate's atoms vibrate harmonically on a rigid slab, with imaginary modes and those under 50 cm⁻¹ raised to that, which understates the entropy of what is loosely bound.", "°C": [200, 300, 400], "forward": {"rev-vdW-DF2_zero_point_change_to_the_top_eV": -0.03, "rev-vdW-DF2_prefactor_over_the_top_at_300_°C_per_s": "2.0e+13", "log10_rate_constant_per_s": {"rev-vdW-DF2": [3.2, 5.0, 6.3], "r²SCAN+rVV10": [2.8, 4.7, 6.0], "optB88-vdW": [3.8, 5.5, 6.7], "RPBE": [7.2, 8.3, 9.1], "range": [4.4, 3.6, 3.1], "range_without_RPBE": [1.0, 0.8, 0.7]}}, "backward": {"rev-vdW-DF2_zero_point_change_to_the_top_eV": -0.02, "rev-vdW-DF2_prefactor_over_the_top_at_300_°C_per_s": "1.1e+13", "log10_rate_constant_per_s": {"rev-vdW-DF2": [-4.4, -1.3, 0.9], "r²SCAN+rVV10": [-5.1, -1.9, 0.3], "optB88-vdW": [-3.7, -0.7, 1.4], "RPBE": [-2.2, 0.5, 2.4], "range": [2.9, 2.4, 2.1], "range_without_RPBE": [1.4, 1.2, 1.1]}}}, "in_rev-vdW-DF2": {"apart": {"Hf(cyclo[CCHCHCHCH])(CH3)2(Cp)*": "Hf to 3 Hf and 2 Si; C to 1 Hf (×5); H to 1 Hf (×3); C to 1 Hf and 1 Si; C to 2 Hf", "Hf(CH3)2(Cp)*": "Hf to 3 Hf and 2 Si; C to 1 Hf (×2); H to 1 Hf (×2)", "cyclo[CCHCHCHCH]*": "C to 1 Hf and 1 Si; C to 1 Hf (×3); C to 2 Hf"}, "along_the_path": {"before": {"eV_against_the_top_on_the_structures_mesh": -0.78, "parting_Hf1–C20_Å": 2.34, "bonded": "Hf to 1 Hf and 1 Si; C to 1 Hf (×4); H to 1 Hf; C to 1 Hf and 1 Si; C to 2 Hf"}, "top": {"eV_against_the_top_on_the_structures_mesh": 0.0, "parting_Hf1–C20_Å": 3.04, "bonded": "Hf to 2 Hf and 1 Si; C to 1 Hf (×5); H to 1 Hf; C to 1 Hf and 1 Si"}, "after": {"eV_against_the_top_on_the_structures_mesh": -0.9, "parting_Hf1–C20_Å": 4.35, "bonded": "Hf to 3 Hf and 1 Si; C to 1 Hf (×5); H to 1 Hf (×2); C to 1 Hf and 1 Si; C to 2 Hf"}}, "at_the_top": {"bonds_to_the_slab_Å": {"Hf1–Si(s)": [2.89], "Hf1–Hf(s)": [3.43, 3.44], "C6–Hf(s)": [2.63], "H8–Hf(s)": [2.16], "C20–Si(s)": [1.91], "C20–Hf(s)": [2.38], "C21–Hf(s)": [2.45], "C23–Hf(s)": [2.58], "C25–Hf(s)": [2.58], "C27–Hf(s)": [2.43]}, "own_bonds_Å": {"Hf1–C2": 2.28, "Hf1–C6": 2.26, "Hf1–C10": 2.5, "Hf1–C12": 2.55, "C10–C12": 1.42, "Hf1–C14": 2.57, "C12–C14": 1.42, "Hf1–C16": 2.54, "C14–C16": 1.41, "Hf1–C18": 2.5, "C10–C18": 1.43, "C16–C18": 1.42, "C20–C21": 1.45, "C21–C23": 1.43, "C23–C25": 1.42, "C20–C27": 1.44, "C25–C27": 1.42}, "bader_charge_e": -1.12, "bader_charges_e": {"Hf1": 1.89, "C2": -0.51, "C6": -0.62, "C10": -0.18, "C12": -0.13, "C14": -0.12, "C16": -0.14, "C18": -0.16, "C20": -0.85, "C21": -0.24, "C23": -0.13, "C25": -0.12, "C27": -0.17}, "work_function_eV": {"clean": 4.4, "with_it": 3.85}, "d_band_centre_of_the_bonded_atoms_when_clean_eV": 1.4, "largest_move_of_a_slab_atom_Å": 0.27, "wavenumbers_cm-1": "47i 41 67 74 81 94 103 104 156 161 183 210 233 252 259 262 273 282 283 321 377 406 419 462 502 586 589 598 634 637 642 779 786 797 808 810 816 822 833 836 864 878 885 902 974 1006 1015 1021 1045 1058 1059 1070 1100 1130 1142 1249 1251 1270 1310 1311 1354 1362 1369 1378 1380 1393 1415 1430 1435 2528 2745 2882 2907 2928 2972 2999 3123 3131 3135 3140 3142 3150 3155 3170", "structure_Å": "Hf1 0.00 0.00 2.33; C2 0.57 -2.21 2.34; H3 1.50 -2.24 1.73; H4 -0.23 -2.78 1.83; H5 0.79 -2.70 3.29; C6 -2.24 -0.23 2.34; H7 -2.70 0.63 2.85; H8 -3.06 -0.58 1.63; H9 -2.29 -1.09 3.04; C10 1.51 1.14 3.97; H11 2.35 1.71 3.58; C12 1.54 -0.22 4.35; H13 2.39 -0.89 4.25; C14 0.25 -0.58 4.82; H15 -0.06 -1.56 5.16; C16 -0.58 0.57 4.74; H17 -1.62 0.62 5.04; C18 0.19 1.63 4.21; H19 -0.15 2.65 4.06; C20 -0.07 2.92 1.49; C21 -1.18 3.86 1.60; H22 -2.24 3.58 1.54; C23 -0.68 5.09 2.12; H24 -1.27 5.98 2.33; C25 0.71 4.93 2.35; H26 1.37 5.69 2.76; C27 1.10 3.63 1.94; H28 2.11 3.23 1.99; Hf(s) 1.14 -0.40 -0.88; Hf(s) -2.22 -0.07 -0.29; Si(s) -0.33 1.72 0.03; Hf(s) 0.36 4.55 -0.18"}}, "notes": ["Whatever has over nine atoms other than H is in a wider cell than the rest. Each energy is taken against its own cell's clean slab."], "doubts": ["Some of these results are doubtful; see the notes after them."], "notes_on_the_results": {"doubts": ["Hf(cyclo[CCHCHCHCH])(CH3)2(Cp)* has a ring that lies on the slab, and holds its Hf by only one carbon, so it's well on the way to splitting."]}, "run_times": ["a search for a fragment's poses with the learned potential PET-MAD (124 atoms): 3,284 s on 16 vCPUs (Intel Xeon).", "a search for a step's saddles with the learned potential PET-MAD (124 atoms): 4,339 s on 16 vCPUs (Intel Xeon).", "rev-vdW-DF2 search for a saddle and its ends in our DFT code, with the learned potential PET-MAD choosing the steps (124 atoms): 3,534 s on 16 vCPUs (Intel Xeon).", "rev-vdW-DF2 relaxation of a slab in our DFT code (96 atoms): 89 s on 16 vCPUs (AMD EPYC).", "rev-vdW-DF2 single point on a slab in our DFT code, with a search for lower electronic states, 3 runs (96 to 124 atoms): 130 to 740 s each on 16 vCPUs (AMD EPYC, Intel Xeon).", "r²SCAN+rVV10 single point on a slab in our DFT code, with a search for lower electronic states, 2 runs (96 to 124 atoms): 278 to 327 s each on 16 vCPUs (AMD EPYC, Intel Xeon).", "optB88-vdW single point on a slab in our DFT code, with a search for lower electronic states, 2 runs (96 to 124 atoms): 138 to 162 s each on 16 vCPUs (Intel Xeon).", "RPBE single point on a slab in our DFT code, with a search for lower electronic states, 2 runs (96 to 124 atoms): 66 to 100 s each on 16 vCPUs (AMD EPYC, Intel Xeon).", "searches for saddles and their ends with a learned potential, and not DFT (124 atoms): 36 s on one shared H100.", "rev-vdW-DF2 force constants of an adsorbate by finite differences in our DFT code, 5 runs (124 atoms): 2,581 to 4,108 s each on 16 vCPUs (AMD EPYC, Intel Xeon)."]}